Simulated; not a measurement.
{"formula": "ZnO", "space_group": "P3m1", "property": "Bader charges", "method": {"name": "r²SCAN, with Bader's analysis of the density", "program": "our DFT code", "known_error": "In our tests on over 100 crystals, our DFT code's and VASP's mean charges of an element differed by 0.01 e in the median, and by about 0.3 e at most, in perchlorates, where our DFT code's match a calculation with all the electrons."}, "notes": ["A Bader charge is not an oxidation state: in a salt it's usually smaller, and in an alloy it also counts how the atoms share the space.", "Our own script averages the atoms' charges, and gives any maximum of the density on a bond between two like atoms of a non-metal or metalloid to those atoms.", "The remaining notes are on the crystal's structure and ground state.", "The gap of an oxide of Zn, Cd, In or tetravalent Sn in r²SCAN is often half the real one."], "structure": {"cell": {"a": 3.229, "c": 15.686}, "sites": [["Zn", "1a", 0, 0, 0], ["Zn", "1a", 0, 0, 0.3334], ["Zn", "1a", 0, 0, 0.6665], ["Zn", "1b", "1/3", "2/3", 0.1669], ["Zn", "1b", "1/3", "2/3", 0.4999], ["Zn", "1c", "2/3", "1/3", 0.8334], ["O", "1a", 0, 0, 0.1261], ["O", "1a", 0, 0, 0.4592], ["O", "1a", 0, 0, 0.7927], ["O", "1b", "1/3", "2/3", 0.2927], ["O", "1b", "1/3", "2/3", 0.6258], ["O", "1c", "2/3", "1/3", 0.9592]], "relaxed_in": "r²SCAN", "starting_structure": "a calculated one from the Alexandria database"}, "values": {"mean_charges_e": {"Zn": 1.28, "O": -1.28}, "mean_basin_volumes_Å3": {"Zn": 10.5, "O": 13.1}}, "ground_state": {"method": "r²SCAN", "program": "our DFT code", "energy_above_hull_meV_per_atom": 0, "magnetic_order": "none"}, "run_times": {"this_property": ["Our DFT code, r²SCAN single point with Bader charges (12 atoms, 288 k-points): 15 s on 4 vCPUs (AMD EPYC)."]}}